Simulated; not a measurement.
{"formula": "CsRbHg2F8", "space_group": "I-4", "property": "effective masses", "method": {"name": "r²SCAN without spin–orbit coupling or phonons, as the bare bands' conductivity masses, averaged over each edge's carriers at 300 K", "program": "The DFT code and BoltzTraP2 26.3.1"}, "notes": ["A carrier's mass is the harmonic mean over directions.", "The distance to the next band is the least at one k-point, among the states within 0.1 eV of the edge.", "Spin–orbit coupling on its heavy atoms can change the masses markedly.", "The moments are held in their order, which a real crystal may have lost at 300 K. Another order, even of nearly the same energy, can halve or double a heavy mass.", "Values are capped at 50 mₑ. A heavier mass is only rough, and the interpolation's noise can make it far too light.", "The remaining notes are on the crystal's structure and ground state.", "r²SCAN can choose the wrong magnetic order, or give one to a crystal that really has none."], "caution": "Some of these results are doubtful; see the notes after them.", "structure": {"cell": {"a": 6.507, "c": 10.178}, "sites": [["Cs", "2a", 0, 0, 0], ["Rb", "2c", 0, 0.5, 0.25], ["Hg", "2b", 0, 0, 0.5], ["Hg", "2d", 0, 0.5, 0.75], ["F", "8g", 0.0616, 0.3088, 0.5002], ["F", "8g", 0.1127, 0.7952, 0.747]], "relaxed_in": "r²SCAN", "starting_structure": "a calculated one from the Alexandria database"}, "values": {"electron_mass_mₑ": 25, "electron_masses_by_direction_mₑ": {"in the ab plane": 17, "along c": "over 50"}, "electron_density_of_states_mass_mₑ": 14, "effective_density_of_conduction_states_at_300_K_per_cm3": 1.3e+21, "distance_to_the_next_conduction_band_of_its_spin_eV": 0.14, "hole_mass_mₑ": 11, "hole_masses_by_direction_mₑ": {"in the ab plane": 7.5, "along c": "over 50"}, "hole_density_of_states_mass_mₑ": 19, "effective_density_of_valence_states_at_300_K_per_cm3": 2e+21, "distance_to_the_next_valence_band_of_its_spin_eV": 0.16}, "ground_state": {"method": "r²SCAN", "program": "dft", "energy_above_hull_meV_per_atom": 8, "magnetic_order": "antiferromagnetic"}, "notes_on_the_results": {"notes": ["Electrons: 16.8 mₑ in the ab plane and 2400 along c, with a harmonic mean of 25.0. Their density-of-states mass, with all bands and valleys, is 14.2 mₑ. At the edge's own wavevector, the next band of its spin lies 0.25 eV higher. Among the states within 0.1 eV of the edge, that vertical distance falls to about 0.14 eV.", "Holes: 7.48 mₑ in the ab plane and 1600 along c, with a harmonic mean of 11.2. Their density-of-states mass, with all bands and valleys, is 18.5 mₑ. At the edge's own wavevector, the next band of its spin lies 0.20 eV lower. Among the states within 0.1 eV of the edge, that vertical distance falls to about 0.16 eV.", "The gap of these bands, 0.82 eV, is well under HSE06's, 2.11, so their edges may be other states than the real ones, or have other shapes.", "The magnetic cell is twice as large as the crystal's primitive cell. That folds the bands, so the next band can be the same one, brought from another wavevector.", "The remaining notes are on the crystal's structure and ground state.", "At its size, the gap in r²SCAN is typically 20 to 40% too narrow, by our tests, and can be under half the real one."], "on_the_method": {"known_error": "We have no test on magnets or on bands as narrow as its electrons' and holes', whose masses depend strongly on the functional, and whose real carriers often hop as small polarons."}}, "run_times": {"this_property": ["r²SCAN single point with band energies, 6 runs (24 atoms, 108 k-points, spin-polarised): from 66 s (bands at 1 k-point) to 4.3 min (bands at 300 k-points) on 16 vCPUs (Intel Xeon), summing to 17 min.", "BoltzTraP2, band interpolation and Boltzmann transport (24 atoms, 8 bands, 456 irreducible k-points): 5 s on 4 vCPUs (AMD EPYC).", "Together these used 4.5 vCPU-hours."]}}